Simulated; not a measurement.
{"material": "amorphous SiO₂/largely crystalline HfO₂ with an oxide layer of 75% Lu and 25% Ho", "family": "dipole layers between amorphous silica and largely crystalline hafnia", "design": {"dopant": "Ho", "codopant": "Lu", "share": 75}, "added_cations_1e14_per_cm2": {"Ho": 1.81, "Lu": 5.44}, "method": "Learned potentials made this structure. NEP89 quenched the two films, and PET-MAD relaxed them, and then, with every mass set to 25 u, melted the middle of the stack at 5000 K, held it at 3200 K for 4.5 ps, cooled it to 1400 K in 9 ps and then to 100 K, and relaxed it. r²SCAN in our DFT code at 500 eV (PAW, Γ point, dipole correction) then relaxed it for up to 12 steps, towards 0.12 eV/Å. Atoms tagged 0 stayed where the potentials put them, and those tagged 2 moved as one body. The undoped stacks' and crystalline oxides' values were calculated beforehand in our DFT code, with the same PAW files. A threshold shift is the vacuum step of a blank, which is the same stack with a layer of HfO₂, less this stack's. The learned potential is poor for open 4f shells, so it melted Y in place of Ho, and only the DFT relaxation tells the two apart. There Ho is trivalent, with its 4f electrons held in the core, so their levels are left out of the gap.", "check_against_measurements": "This method missed its check: for six elements, differences between mean shifts were 0.32 V off, where 0.25 was allowed and predicting no change gives 0.44. That supports a large change's direction, and not its size. The other quantities are unchecked. No measured shift was compared for Ho. No measured shift was compared for Lu.", "limits": "There is no silicon channel, gate metal or fixed charge, and the layer was put at the interface by hand. The potentials have no explicit long-range electrostatics. PET-MAD's energies favour large dipoles more than r²SCAN's do, so it probably exaggerates differences between layers. The slab's free faces can set its gap. The melt's height is fixed by an assumed volume for each oxide, which the added thickness mostly repeats.", "note": "This is one small glass. Its step scatters from glass to glass by 0.6 to 1.2 V, depending on the layer, so only the mean of many is a prediction. A state's shares are as our DFT code divides it among the atoms, and another division would give other shares.", "caution": "Some of these results are doubtful; see the notes after them.", "zero_of_the_shifts": "The blank only adds HfO₂ to HfO₂, which should shift nothing, yet its vacuum step lies 0.26 ± 0.05 V from that of the stack with no layer, for an unknown cause. So the zero of these shifts is unsure by about that much, and those from the blank were mostly more negative than the measured ones. This layer's mean shift is negative from the blank and positive from the stack with no layer, so the calculation doesn't show which way it moves a threshold.", "threshold_shift_of_all_cells_V": {"mean": -0.136, "standard_error": 0.077, "cells": 128, "mean_from_the_stack_with_no_layer": 0.129}, "r2SCAN": {"vacuum_step_hafnia_less_silica_eV": -0.865, "slab_gap_eV": 4.133, "highest_filled_state_shares": {"O": 0.93, "Si": 0.0, "Hf": 0.06, "Lu": 0.0, "Ho": 0.01}, "lowest_empty_state_shares": {"O": 0.43, "Si": 0.0, "Hf": 0.55, "Lu": 0.02, "Ho": 0.0}, "threshold_shift_V": -0.086, "largest_force_left_eV_per_angstrom": 0.09, "dopants": {"Ho": {"effective_coordination_number": 4.52, "oxygen_bond_angstrom": 2.21, "share_of_its_oxygens_on_Si": 0.45, "share_of_its_oxygens_on_Hf": 0.45}, "Lu": {"effective_coordination_number": 5.2, "oxygen_bond_angstrom": 2.2, "share_of_its_oxygens_on_Si": 0.32, "share_of_its_oxygens_on_Hf": 0.68}}, "Si_O_Si_bridges": 43, "oxygens_on_one_Si": 10, "O_O_bonds": 0}, "structure_from_the_learned_potentials": {"cell_angstrom": [10.5, 10.5, 29.0], "elements": "O O O O Si O O Si O O O Si O O Si O O Si O O O O O O O O O O Si O Si O Si O O Si O Si O O O O Si O Si O O Si O O Si Si Si O O Si O O O O O Si Si O Si Si O Si Si Si O O O O O O O O O O Hf Hf Hf Hf Hf O Hf O O Hf Hf O O O O O O O O Hf O O O Hf Hf O Hf O O Hf Hf O Hf O O Hf O O O O O O Hf O O Hf Hf Hf O O Hf Hf Hf O Hf O O O O O O O O O O Lu O O Lu Lu O O O Lu O O Ho O O Ho Lu O O Lu", "tags": "01000010101100001000110010110110011101110110101010101000111111100011011021212121222121112212122222112212122111122221211112211211211122221111122111111111111111111111", "positions_angstrom": [[1.927, 1.31, 7.735], [7.508, 9.349, 13.002], [3.949, 4.829, 5.964], [0.362, 1.265, 5.614], [1.901, 1.433, 6.102], [4.692, 8.739, 5.48], [6.954, 6.597, 12.271], [2.369, 4.428, 6.094], [1.493, 1.184, 12.492], [0.579, 6.617, 7.538], [0.108, 6.651, 12.103], [2.503, 4.472, 14.593], [9.398, 4.539, 7.315], [5.057, 4.369, 8.165], [8.849, 8.543, 6.16], [2.846, 0.21, 5.588], [0.728, 9.17, 12.151], [0.757, 1.27, 8.852], [10.086, 7.746, 5.438], [2.122, 8.178, 5.959], [9.39, 0.493, 11.87], [8.649, 4.907, 11.538], [7.41, 8.107, 5.527], [7.438, 3.297, 8.54], [5.373, 2.631, 10.136], [5.612, 6.641, 6.774], [4.712, 7.955, 9.644], [2.246, 7.646, 10.681], [5.364, 5.053, 6.734], [0.522, 4.028, 11.993], [2.934, 1.712, 13.015], [6.166, 9.104, 7.598], [8.04, 3.655, 7.063], [2.696, 4.184, 10.516], [0.269, 5.103, 9.651], [8.784, 8.165, 9.369], [9.86, 1.13, 8.047], [0.489, 0.188, 11.641], [4.263, 9.201, 11.891], [0.679, 2.617, 9.724], [2.357, 2.89, 5.54], [8.048, 9.344, 10.254], [7.505, 5.893, 10.959], [6.804, 4.389, 6.253], [1.137, 3.964, 10.474], [1.598, 4.3, 7.55], [4.288, 6.661, 11.97], [5.981, 8.136, 6.29], [6.717, 0.791, 11.467], [1.528, 5.65, 5.339], [5.28, 1.112, 10.802], [9.491, 1.085, 6.46], [6.082, 3.753, 9.242], [8.904, 10.156, 6.008], [3.611, 9.394, 7.786], [0.962, 7.053, 6.02], [9.615, 1.765, 19.473], [10.289, 8.063, 9.922], [7.978, 6.789, 9.715], [0.897, 0.176, 10.048], [6.297, 4.933, 10.36], [7.937, 10.202, 11.689], [3.809, 7.92, 11.041], [8.875, 8.168, 7.734], [4.966, 9.235, 8.677], [0.256, 5.11, 8.053], [4.412, 3.037, 16.934], [9.998, 5.191, 12.436], [3.306, 9.262, 6.186], [0.735, 7.844, 11.208], [5.059, 0.106, 9.56], [8.444, 2.309, 6.24], [2.678, 6.353, 23.599], [5.584, 2.86, 19.45], [2.674, 1.104, 23.602], [6.194, 1.505, 14.984], [6.176, 8.793, 23.657], [9.59, 3.673, 16.487], [4.423, 1.144, 21.647], [6.561, 4.2, 15.848], [9.677, 4.982, 22.127], [4.426, 2.397, 23.231], [0.927, 7.646, 23.229], [0.048, 5.3, 15.838], [7.925, 7.646, 23.229], [4.071, 1.518, 11.853], [0.965, 6.278, 19.509], [6.65, 10.018, 16.584], [7.925, 1.146, 21.646], [0.926, 2.396, 23.23], [1.05, 1.475, 19.491], [2.677, 8.794, 23.661], [7.807, 8.101, 17.878], [0.928, 3.867, 21.841], [0.922, 1.145, 21.645], [2.676, 3.545, 23.659], [9.675, 6.35, 23.599], [7.923, 6.396, 21.644], [1.458, 5.66, 14.371], [2.761, 9.283, 18.428], [6.174, 6.353, 23.599], [9.676, 3.542, 23.652], [0.998, 10.37, 18.258], [2.678, 10.232, 22.132], [8.01, 6.668, 19.427], [6.176, 1.104, 23.602], [6.176, 4.982, 22.128], [4.458, 8.684, 14.918], [7.901, 5.167, 18.138], [6.116, 4.048, 17.994], [4.542, 1.305, 19.598], [7.926, 9.119, 21.841], [6.176, 10.233, 22.132], [9.677, 8.79, 23.652], [6.177, 3.544, 23.656], [9.274, 3.508, 18.5], [4.424, 6.394, 21.642], [6.083, 5.275, 19.888], [4.327, 0.06, 17.882], [2.745, 0.024, 20.088], [4.314, 5.442, 17.801], [4.426, 3.867, 21.842], [4.426, 7.644, 23.229], [7.564, 2.535, 17.822], [9.709, 5.106, 19.964], [7.926, 2.397, 23.23], [6.158, 9.2, 18.413], [5.13, 3.178, 14.989], [4.426, 9.117, 21.843], [2.54, 7.673, 19.594], [2.707, 3.964, 17.866], [4.471, 6.544, 19.539], [9.678, 10.232, 22.13], [0.93, 9.118, 21.843], [2.676, 4.982, 22.129], [7.926, 3.869, 21.84], [6.075, 10.433, 19.951], [2.913, 3.417, 13.337], [2.731, 5.114, 19.901], [9.986, 7.606, 19.16], [2.897, 2.362, 19.09], [9.676, 1.1, 23.602], [0.925, 6.393, 21.645], [0.826, 3.307, 18.512], [9.445, 5.044, 13.966], [7.912, 8.413, 15.693], [1.272, 5.712, 17.557], [4.53, 8.031, 17.93], [7.272, 5.277, 14.096], [4.719, 0.085, 15.711], [2.053, 8.37, 16.774], [5.827, 3.944, 13.251], [1.909, 3.728, 15.908], [5.67, 8.152, 13.16], [9.294, 10.066, 16.071], [6.224, 7.715, 19.812], [8.05, 1.362, 16.112], [3.934, 5.151, 14.927], [9.641, 7.074, 16.004], [4.385, 4.536, 11.716], [10.416, 8.733, 17.262], [3.5, 1.285, 14.446], [6.545, 7.042, 14.894], [3.745, 7.1, 16.08]]}, "structure_after_r2SCAN": {"cell_angstrom": [10.5, 10.5, 29.0], "elements": "O O O O Si O O Si O O O Si O O Si O O Si O O O O O O O O O O Si O Si O Si O O Si O Si O O O O Si O Si O O Si O O Si Si Si O O Si O O O O O Si Si O Si Si O Si Si Si O O O O O O O O O O Hf Hf Hf Hf Hf O Hf O O Hf Hf O O O O O O O O Hf O O O Hf Hf O Hf O O Hf Hf O Hf O O Hf O O O O O O Hf O O Hf Hf Hf O O Hf Hf Hf O Hf O O O O O O O O O O Lu O O Lu Lu O O O Lu O O Ho O O Ho Lu O O Lu", "tags": "01000010101100001000110010110110011101110110101010101000111111100011011021212121222121112212122222112212122111122221211112211211211122221111122111111111111111111111", "positions_angstrom": [[1.927, 1.31, 7.735], [7.577, 9.248, 12.962], [3.949, 4.829, 5.964], [0.362, 1.265, 5.614], [1.901, 1.433, 6.102], [4.692, 8.739, 5.48], [7.075, 6.509, 12.287], [2.369, 4.428, 6.094], [1.562, 0.997, 12.521], [0.579, 6.617, 7.538], [0.092, 6.549, 12.099], [2.636, 4.21, 14.45], [9.398, 4.539, 7.315], [5.057, 4.369, 8.165], [8.849, 8.543, 6.16], [2.846, 0.21, 5.588], [0.731, 9.054, 12.112], [0.757, 1.27, 8.852], [10.086, 7.746, 5.438], [2.122, 8.178, 5.959], [9.442, 0.428, 11.88], [8.707, 4.797, 11.391], [7.41, 8.107, 5.527], [7.438, 3.297, 8.54], [5.424, 2.614, 10.138], [5.612, 6.641, 6.774], [4.705, 7.924, 9.596], [2.257, 7.504, 10.679], [5.364, 5.053, 6.734], [0.595, 3.937, 11.926], [3.036, 1.528, 12.934], [6.166, 9.104, 7.598], [8.04, 3.655, 7.063], [2.785, 4.177, 10.455], [0.335, 5.104, 9.644], [8.807, 8.123, 9.36], [9.86, 1.13, 8.047], [0.531, 0.081, 11.628], [4.259, 9.092, 11.856], [0.721, 2.618, 9.691], [2.357, 2.89, 5.54], [8.098, 9.315, 10.235], [7.553, 5.823, 10.93], [6.804, 4.389, 6.253], [1.228, 3.95, 10.423], [1.598, 4.3, 7.55], [4.378, 6.573, 11.897], [5.981, 8.136, 6.29], [6.784, 0.741, 11.457], [1.528, 5.65, 5.339], [5.368, 1.082, 10.759], [9.491, 1.085, 6.46], [6.084, 3.754, 9.237], [8.904, 10.156, 6.008], [3.611, 9.394, 7.786], [0.962, 7.053, 6.02], [9.902, 1.363, 19.378], [10.31, 7.973, 9.898], [7.973, 6.764, 9.698], [0.904, 0.154, 10.031], [6.293, 4.923, 10.357], [7.996, 10.146, 11.672], [3.819, 7.82, 10.993], [8.875, 8.168, 7.734], [4.966, 9.235, 8.677], [0.256, 5.11, 8.053], [4.629, 2.541, 16.78], [10.021, 5.05, 12.353], [3.306, 9.262, 6.186], [0.741, 7.72, 11.19], [5.142, 0.095, 9.519], [8.444, 2.309, 6.24], [2.958, 5.818, 23.407], [5.899, 2.333, 19.248], [2.954, 0.568, 23.41], [6.484, 1.291, 14.835], [6.456, 8.258, 23.466], [9.78, 3.179, 16.203], [4.703, 0.608, 21.456], [6.674, 3.953, 15.745], [9.956, 4.447, 21.936], [4.706, 1.861, 23.04], [1.207, 7.11, 23.037], [0.154, 4.914, 15.698], [8.205, 7.111, 23.037], [4.096, 1.356, 11.724], [1.23, 5.86, 19.351], [6.892, 9.706, 16.407], [8.205, 0.611, 21.455], [1.206, 1.86, 23.038], [1.325, 0.967, 19.294], [2.956, 8.258, 23.469], [8.131, 7.749, 17.681], [1.208, 3.332, 21.649], [1.202, 0.609, 21.454], [2.956, 3.009, 23.467], [9.955, 5.815, 23.408], [8.203, 5.86, 21.453], [1.506, 5.309, 14.231], [3.021, 8.776, 18.242], [6.454, 5.817, 23.407], [9.956, 3.006, 23.461], [1.262, 9.886, 18.054], [2.958, 9.697, 21.941], [8.314, 6.236, 19.238], [6.456, 0.568, 23.41], [6.456, 4.447, 21.936], [4.531, 8.602, 14.79], [8.217, 4.742, 17.956], [6.406, 3.607, 17.865], [4.793, 0.833, 19.44], [8.206, 8.583, 21.65], [6.456, 9.697, 21.94], [9.956, 8.255, 23.461], [6.456, 3.009, 23.464], [9.602, 3.039, 18.301], [4.704, 5.858, 21.45], [6.352, 4.777, 19.692], [4.553, -0.384, 17.74], [2.998, -0.487, 19.897], [4.572, 4.986, 17.632], [4.706, 3.331, 21.65], [4.706, 7.109, 23.038], [7.872, 2.118, 17.632], [10.029, 4.602, 19.774], [8.206, 1.861, 23.038], [6.454, 8.771, 18.219], [5.305, 2.866, 14.836], [4.706, 8.581, 21.651], [2.849, 7.188, 19.447], [2.947, 3.485, 17.74], [4.757, 6.078, 19.352], [9.958, 9.696, 21.938], [1.21, 8.583, 21.651], [2.956, 4.446, 21.937], [8.205, 3.333, 21.648], [6.337, 9.944, 19.775], [2.979, 3.206, 13.152], [2.955, 4.619, 19.685], [10.24, 7.191, 19.041], [3.157, 1.951, 19.061], [9.956, 0.564, 23.41], [1.205, 5.858, 21.453], [1.098, 2.633, 18.104], [9.44, 4.807, 13.848], [8.121, 8.152, 15.462], [1.291, 5.17, 17.458], [4.819, 7.602, 17.784], [7.304, 5.094, 14.049], [4.965, -0.073, 15.652], [2.284, 7.794, 16.655], [5.966, 3.728, 13.123], [2.193, 3.387, 15.749], [5.709, 8.073, 13.068], [9.547, 9.705, 15.882], [6.529, 7.232, 19.589], [8.376, 1.063, 15.884], [4.082, 4.909, 14.655], [9.761, 6.7, 15.811], [4.429, 4.453, 11.736], [10.63, 8.3, 17.08], [3.753, 1.148, 14.317], [6.442, 6.843, 14.907], [4.235, 6.791, 15.848]]}, "notes_on_the_results": {"known_limit": "Where our DFT code holds a lanthanide's 4f shell in the core, it uses pslibrary's PAW files with an added f projector. That projector was set by agreement with VASP, so a repeat in VASP isn't wholly independent. "}, "run_times": ["melt and quench of 2 cells with the learned potential PET-MAD, 64 runs (164 atoms): 2,231 to 6,120 s each on 4 vCPUs (AMD EPYC, Intel Xeon).", "r²SCAN relaxation in our DFT code, 128 runs (164 atoms): 119 to 1,340 s each on 16 vCPUs (AMD EPYC, Intel Xeon).", "HSE06 single point in our DFT code, 4 runs (164 atoms): 562 to 1,025 s each on 16 vCPUs (AMD EPYC, Intel Xeon)."]}